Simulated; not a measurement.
{"formula": "TlErS2", "space_group": "R-3m", "property": "relaxed structure and formation energy", "method": {"name": "r²SCAN+rVV10", "program": "our DFT code", "known_error": "On compounds with a large volume per atom in our tests, it missed measured formation enthalpies by 0.06 eV per atom and volumes by 1.7% on average. Its competing phases and elements may have used one too. Put on one zero, their energies agreed within 0.13 meV per atom in nine of ten, but about one magnetic run in fifty ended in another state."}, "notes": ["A learned potential took the relaxation's first steps, and DFT finished it. No distortion of lower symmetry was looked for, except any that an order of spins or orbitals brings, so the crystal may be unstable against one.", "The values with spin–orbit coupling rest on a further run, with no atom moved. All the others leave it out. In our tests on six compounds, our DFT code and VASP differed by 0.01 eV per atom on average in the coupling's effect on the formation energy.", "The hull is built from a list of measured and predicted phases of these elements, in the same method. Most of those were relaxed by a learned potential and then loosely by DFT, which in a few left the potential's cell as it was.", "Our list of phases has no other structure of this formula, so none was compared.", "Er is calculated as trivalent, with its 4f electrons held in the core, so their moment and levels are left out. Its PAW file is pslibrary's, regenerated with an added f projector that was set by agreement with VASP.", "The gap in r²SCAN+rVV10 is typically 20 to 30% too narrow, by our tests.", "With spin–orbit coupling a gap in r²SCAN+rVV10 is usually too narrow, so it needn't be nearer the real one than the gap without.", "Its values with spin–orbit coupling are our DFT code's without it, plus the changes that VASP finds in r²SCAN, since our DFT code can't add it with our PAW files that hold 4f electrons in the core."], "values": {"formation_energy_eV_per_atom": -1.735, "energy_above_hull_meV_per_atom": 0, "band_gap_eV": 1.59, "gap_is_direct": false, "least_direct_gap_eV": 2.91, "density_g_per_cm3": 7.19, "volume_Å3_per_atom": 25.14, "magnetic_order_without_4f_moments": "none", "formation_energy_with_spin_orbit_eV_per_atom": -1.699, "band_gap_with_spin_orbit_eV": 1.47, "least_direct_gap_with_spin_orbit_eV": 2.78, "dimensions_of_bonding": 3, "is_polar": false, "nearest_neighbours_Å": {"Er–S": 2.71, "Tl–S": 3.2}, "neighbours": {"Tl": "6 S at 3.20 Å [TlS₆ octahedron, angles 76 to 104°]", "Er": "6 S at 2.71 Å [ErS₆ octahedron, angles 87 to 93°]", "S": "3 Er at 2.71 Å and 3 Tl at 3.20 Å"}, "shortest_distances_of_other_pairs_Å": {"Tl–Tl": 3.94, "Er–Er": 3.94}, "lowest_mixture_of_other_formulas": [{"formula": "Tl3ErS3", "space_group": "P2_1/m", "share_of_atoms": 0.583, "formation_energy_eV_per_atom": -1.179, "structure_is_from": "Alexandria"}, {"formula": "Er2S3", "space_group": "Pnma", "share_of_atoms": 0.417, "formation_energy_eV_per_atom": -2.415, "structure_is_from": "the Materials Project"}], "energy_above_that_mixture_meV_per_atom": -41}, "measured": ["Measured at an unlisted temperature: a = 3.961 Å and c = 22.440 Å (Journal of Alloys and Compounds 209, 271, 1994; COD 1527313). The relaxed volume is 1.0% smaller. In the measured cell, the relaxed fractional coordinates put every atom within 0.06 Å of its measured place.", "Measured: density 6.9 g/cm³ (alpha-NaFeO2 type).", "Measured: volume 25.41 Å³/atom (diffraction).", "Measured: volume 25.43 Å³/atom (diffraction)."], "structure": {"cell": {"a": 3.945, "c": 22.391}, "sites": [["Tl", "3a", 0, 0, 0], ["Er", "3b", 0, 0, 0.5], ["S", "6c", 0, 0, 0.2326]], "relaxed_in": "r²SCAN+rVV10", "before_relaxation": {"source": "a measured one from the Crystallography Open Database", "space_group": "R-3m", "cell": {"a": 3.961, "c": 22.44}, "sites": [["Tl", "3a", 0, 0, 0], ["Er", "3b", 0, 0, 0.5], ["S", "6c", 0, 0, 0.23]]}}, "notes_on_the_results": {"notes": ["The formation energy is relative to hcp Tl, hcp Er (with weak ferromagnetic 5d moments in r²SCAN+rVV10; another order or stacking of that metal may lie slightly lower) and orthorhombic S₈.", "The relaxed crystal is itself among the listed phases, one from the Materials Project, and the Materials Project or the COD lists a sample in its space group.", "Formation energies here have false steps from one lanthanide to the next. The energy above the hull mostly cancels these steps. These calculations overstate the lanthanides' contraction. In our r²SCAN tests against measured cells, insulators' volumes were typically 2% too large with Pr or Nd and 1 to 2% too small with Dy to Tm, against 0.5% too large with Y, La or Lu.", "No moments survive from a start with parallel spins.", "The band gap is indirect, from the zone-boundary point k = (0, 0, 1.5) to the zone-boundary point k = (0, 0.5, 1). The least direct gap lies at the zone-boundary point k = (0.5, 0, 0.5). Here k is in the reciprocal axes of the conventional cell.", "In VASP's r²SCAN, the gap with spin–orbit coupling is 1.53 eV, against 1.64 eV without it. Its band edges weren't searched for again with spin–orbit coupling, so its gap with that may be too wide."]}, "run_times": {"relaxation_and_ground_state": ["Our DFT code, r²SCAN+rVV10 single point (4 atoms, 100 k-points, spin-polarised): 5 s on 4 vCPUs (AMD EPYC).", "Our DFT code, r²SCAN+rVV10 relaxation, 2 runs (4 atoms): 5 s (100 k-points, 5 steps) and 6 s (400 k-points, 2 steps) on 4 vCPUs (AMD EPYC).", "Our DFT code, r²SCAN+rVV10 single point with band energies, 3 runs (4 atoms, 100 k-points): from 5 s (bands at 80 k-points) to 7 s (bands at 49 k-points) on 4 vCPUs (AMD EPYC), summing to 18 s."]}}